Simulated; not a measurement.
{"formula": "Y4GaTe3", "space_group": "Cmmm", "property": "optical response and colour of a metal", "method": {"name": "r²SCAN+rVV10", "program": "dft", "known_error": "In our tests on 21 metals, its reflectance near 633 nm missed the measured one by 4 percentage points in the median, but by 19 to 28 in copper, TiN and AuAl₂, and in an earlier test by 38 in VN."}, "notes": ["The spectrum is that of independent particles, without local fields or spin–orbit coupling. The free electrons' damping isn't calculated, but taken as 0.1 eV. The transitions between bands are smeared by 0.1 eV, and their lifetimes, which would smooth peaks and dips, are left out.", "A reflectance is a flat surface's at normal incidence, and the colour is that of its mirror reflection in daylight. They and ε are means over polarisations. The film is free-standing and has that mean ε, and the sunlight is AM1.5G. The sphere is far smaller than the wavelength, and a value for a range is a mean over photon energy. The dip is the lowest clear local minimum from 390 to 750 nm, and its place is only rough.", "The lowest plasmon is taken as the first energy at which ε₁ rises through zero with an ε₂ under 2, or under 5 if that zero is sharp. The strongest peak of energy loss can lie far higher. Over 8 eV ε₁ often grazes zero, so the plasmon can be many eV wide, and another zero could have counted. Its energy hasn't been tested against measurement."], "caution": "The crystal's structure or ground state is in some doubt; see the notes after the results.", "values": {"unscreened_plasma_energy_of_free_electrons_eV": 3.3, "least_unscreened_plasma_energy_over_polarisations_eV": 3.23, "polarisation_of_plasmon_and_onset": "none, as they are those of the mean ε", "lowest_plasmon_eV": 15.5, "interband_onset_eV": null, "reflectance_percent": {"450 nm": 28, "550 nm": 29, "633 nm": 32, "650 nm": 34}, "permittivity_at_633_nm": {"ε1": 2.2, "ε2": 7.4}, "dip_in_reflectance": {"wavelength_nm": 420, "reflectance_percent": 26}, "interband_ε2": {"0.5 eV": 10, "0.75 eV": 10, "1 eV": 17, "1.25 eV": 14, "1.5 eV": 11, "2 eV": 7.1, "3 eV": 5.7, "5 eV": 9.2}, "colour_CIELAB": {"L*": 61, "a*": 2, "b*": 2, "C*": 3}, "sunlight_absorbed_by_an_opaque_piece_percent": 61, "daylight_through_a_10_nm_film_percent": 52, "width_of_hyperbolic_range_eV": 0.0, "absorption_of_a_small_sphere_in_water_um2_per_um3": {"400 to 700 nm": 17, "700 to 1350 nm": 10}, "mean_interband_ε2_from_800_to_2500_nm": 13}, "structure": {"cell": {"a": 8.715, "b": 12.203, "c": 4.28}, "sites": [["Y", "4g", 0.2739, 0, 0], ["Y", "4j", 0, 0.266, 0.5], ["Ga", "2c", 0.5, 0, 0.5], ["Te", "2d", 0, 0, 0.5], ["Te", "4e", 0.25, 0.25, 0]], "relaxed_in": "r²SCAN+rVV10", "starting_structure": "a calculated one from the Alexandria database"}, "ground_state": {"method": "r²SCAN+rVV10", "program": "dft", "energy_above_hull_meV_per_atom": 11, "magnetic_order": "none"}, "notes_on_the_results": {"notes": ["The free electrons' plasma energy is 3.30 eV (3.2 along a, 3.2 along b and 3.4 along c). The mean ε₁ first rises through zero at 0.75 eV, but with an ε₂ of 13 that is too damped to count as a plasmon. The lowest zero that is sharp, or has little loss, is the plasmon at 15.50 eV.", "Up to 8 eV, the mean ε₂ of the transitions between bands has local peaks of 17 at 1.0 eV and 9.6 at 4.8 eV. It is already over 1 at 0.3 eV, the lowest energy that is looked at, so no onset is given. A clear window, in which it stays under 1 just above the plasmon, is looked for only where the plasmon lies under 5 eV.", "At 633 nm, depending on the polarisation, it reflects 34% along a, 33% along b and 31% along c, a contrast of 3 points.", "The absorption of a small sphere of it in water has no strong, clear peak between 0.5 and 5 eV, but rises to 44 μm² per μm³ by 5 eV. The sphere's plasmon needs ε₁ near −3.5 and a small ε₂.", "From 0.65 eV to 1.39 eV, ε₁ is negative for one polarisation and positive for another, and that is the widest of several such stretches. But to count as hyperbolic it has to be larger in size than ε₂ in both, and no such range is 0.05 eV wide. Within that stretch it comes nearest at 0.73 eV, where ε is −1.7 + 9.7i along a, 6.2 + 12i along b and −8.8 + 17i along c.", "The remaining notes are on the crystal's structure and ground state.", "The crystal lies 11 meV per atom above another structure of this formula, one from Alexandria in space group P2/c."]}, "run_times": {"this_property": ["r²SCAN+rVV10 single point with independent-particle optics (8 atoms, 250 k-points, 137 bands, k·p interpolation between the k-points): 99 s on 4 vCPUs (AMD EPYC)."]}}